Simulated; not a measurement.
{"material": "amorphous SiO₂/largely crystalline HfO₂ with an oxide layer of 75% Tb and 25% Pr", "family": "dipole layers between amorphous silica and largely crystalline hafnia", "design": {"dopant": "Pr", "codopant": "Tb", "share": 75}, "added_cations_1e14_per_cm2": {"Pr": 1.81, "Tb": 5.44}, "method": "Learned potentials made this structure. NEP89 quenched the two films, and PET-MAD relaxed them, and then, with every mass set to 25 u, melted the middle of the stack at 5000 K, held it at 3200 K for 4.5 ps, cooled it to 1400 K in 9 ps and then to 100 K, and relaxed it. r²SCAN in our DFT code at 500 eV (PAW, Γ point, dipole correction) then relaxed it for up to 12 steps, towards 0.12 eV/Å. Atoms tagged 0 stayed where the potentials put them, and those tagged 2 moved as one body. The undoped stacks' and crystalline oxides' values were calculated beforehand in our DFT code, with the same PAW files. A threshold shift is the vacuum step of a blank, which is the same stack with a layer of HfO₂, less this stack's. The learned potential is poor for open 4f shells, so it melted La in place of Pr, and only the DFT relaxation tells the two apart. There Pr is trivalent, with its 4f electrons held in the core, so their levels are left out of the gap. The learned potential is poor for open 4f shells, so it melted Y in place of Tb, and only the DFT relaxation tells the two apart. There Tb is trivalent, with its 4f electrons held in the core, so their levels are left out of the gap.", "check_against_measurements": "This method missed its check: for six elements, differences between mean shifts were 0.32 V off, where 0.25 was allowed and predicting no change gives 0.44. That supports a large change's direction, and not its size. The other quantities are unchecked. No measured shift was compared for Pr. No measured shift was compared for Tb.", "limits": "There is no silicon channel, gate metal or fixed charge, and the layer was put at the interface by hand. The potentials have no explicit long-range electrostatics. PET-MAD's energies favour large dipoles more than r²SCAN's do, so it probably exaggerates differences between layers. The slab's free faces can set its gap. The melt's height is fixed by an assumed volume for each oxide, which the added thickness mostly repeats.", "note": "This is one small glass. Its step scatters from glass to glass by 0.6 to 1.2 V, depending on the layer, so only the mean of many is a prediction. A state's shares are as our DFT code divides it among the atoms, and another division would give other shares.", "caution": "Some of these results are doubtful; see the notes after them.", "zero_of_the_shifts": "The blank only adds HfO₂ to HfO₂, which should shift nothing, yet its vacuum step lies 0.26 ± 0.05 V from that of the stack with no layer, for an unknown cause. So the zero of these shifts is unsure by about that much, and those from the blank were mostly more negative than the measured ones.", "threshold_shift_of_all_cells_V": {"mean": -0.464, "standard_error": 0.074, "cells": 128, "mean_from_the_stack_with_no_layer": -0.199}, "r2SCAN": {"vacuum_step_hafnia_less_silica_eV": -1.29, "slab_gap_eV": 4.244, "highest_filled_state_shares": {"O": 0.95, "Si": 0.03, "Hf": 0.01, "Tb": 0.0, "Pr": 0.02}, "lowest_empty_state_shares": {"O": 0.4, "Si": 0.0, "Hf": 0.59, "Tb": 0.0, "Pr": 0.0}, "threshold_shift_V": -0.254, "largest_force_left_eV_per_angstrom": 0.859, "dopants": {"Pr": {"effective_coordination_number": 5.12, "oxygen_bond_angstrom": 2.432, "share_of_its_oxygens_on_Si": 0.83, "share_of_its_oxygens_on_Hf": 0.17}, "Tb": {"effective_coordination_number": 6.23, "oxygen_bond_angstrom": 2.32, "share_of_its_oxygens_on_Si": 0.55, "share_of_its_oxygens_on_Hf": 0.58}}, "Si_O_Si_bridges": 39, "oxygens_on_one_Si": 19, "O_O_bonds": 0}, "structure_from_the_learned_potentials": {"cell_angstrom": [10.5, 10.5, 29.0], "elements": "O Si Si Si O O O Si O O O O O O O Si O O Si Si O O Si O O Si O O Si O Si O Si O Si O O O Si O O O O O Si Si O O O Si O O O O Si O O Si O O O O O Si O Si O Si Si Si O O O O O Hf O Hf O O Hf Hf Hf Hf Hf O O O Hf O O O O Hf O Hf O O O O O O O O O O O O O Hf O Hf Hf O Hf Hf O O O O Hf Hf O O O Hf O O Hf O Hf Hf Hf O O O Hf O O O O Hf O O Tb O O Pr Tb Tb O O O O Pr Tb Tb O O Tb O O O O", "tags": "11101010011010101100010010001110100001111110111101101010100001010011101011112111111121212122222122121222122212212221111121112221112222112212212111111111111111111111", "positions_angstrom": [[3.487, 5.08, 13.948], [6.868, 8.968, 10.342], [4.668, 5.159, 15.004], [6.634, 8.382, 7.308], [8.722, 2.707, 16.101], [3.826, 2.789, 8.623], [7.558, 7.531, 10.689], [9.465, 2.589, 8.076], [0.504, 2.255, 7.612], [8.4, 7.774, 20.313], [1.646, 7.122, 10.022], [0.215, 10.23, 7.569], [3.782, 8.503, 13.214], [9.564, 5.928, 5.888], [7.887, 10.008, 11.065], [0.152, 10.073, 5.934], [0.236, 2.995, 11.795], [6.584, 2.939, 10.77], [8.408, 1.641, 5.639], [4.251, 2.934, 7.083], [5.741, 6.997, 7.31], [5.395, 9.096, 11.006], [5.97, 5.375, 7.231], [7.142, 5.053, 6.167], [6.888, 5.26, 11.428], [5.689, 0.572, 5.901], [8.088, 7.968, 6.765], [10.138, 7.206, 8.199], [0.046, 1.766, 10.746], [1.352, 5.759, 12.404], [6.142, 4.384, 10.229], [8.391, 1.663, 7.274], [3.418, 3.562, 10.05], [6.766, 9.087, 8.75], [2.854, 0.858, 5.947], [1.548, 0.157, 5.274], [4.211, 0.313, 5.231], [1.235, 1.126, 9.794], [0.041, 7.372, 9.711], [8.015, 2.229, 13.616], [4.552, 4.7, 10.333], [9.661, 8.691, 12.82], [2.011, 4.438, 10.072], [4.683, 4.481, 6.784], [0.473, 10.406, 16.012], [5.229, 8.888, 12.655], [8.554, 6.227, 12.94], [9.405, 2.311, 9.682], [3.076, 2.492, 6.022], [8.556, 1.518, 14.957], [10.151, 5.918, 10.471], [6.43, 4.784, 8.666], [10.067, 8.798, 10.245], [9.149, 4.119, 7.679], [7.284, 6.725, 12.075], [2.651, 0.53, 7.557], [5.7, 10.306, 13.267], [9.586, 7.378, 6.665], [9.504, 0.503, 5.24], [8.792, 3.213, 5.24], [6.974, 1.133, 5.05], [3.381, 2.641, 11.374], [6.045, 9.573, 6.395], [6.081, 10.493, 16.4], [5.433, 1.809, 6.938], [8.686, 4.574, 6.185], [10.106, 0.539, 11.686], [9.419, 9.588, 11.525], [1.294, 5.708, 10.792], [1.196, 0.878, 8.191], [4.948, 1.185, 16.5], [10.424, 8.464, 5.768], [8.459, 2.542, 20.223], [3.155, 2.614, 18.218], [8.516, 10.25, 19.714], [8.323, 6.555, 18.426], [10.171, 1.194, 22.135], [3.149, 4.048, 19.763], [3.229, 0.161, 18.472], [8.551, 5.067, 19.785], [3.3, 2.386, 15.92], [10.166, 3.806, 19.899], [10.139, 9.028, 19.82], [6.72, 9.166, 19.795], [6.671, 4.973, 23.523], [4.891, 2.604, 20.268], [4.922, 8.925, 23.888], [6.591, 2.678, 18.251], [4.923, 7.557, 22.417], [1.444, 2.546, 20.253], [3.167, 3.723, 21.937], [6.671, 6.441, 22.129], [10.174, 3.722, 21.94], [10.171, 4.972, 23.526], [3.169, 1.194, 22.132], [10.433, 4.262, 16.111], [4.918, 3.676, 23.888], [1.424, 8.922, 23.889], [0.863, 8.948, 15.456], [10.17, 6.442, 22.133], [1.604, 3.337, 15.452], [1.423, 3.675, 23.9], [1.42, 0.865, 23.95], [8.421, 0.868, 23.949], [3.09, 5.364, 18.266], [8.417, 6.12, 23.947], [6.678, 3.721, 21.94], [4.922, 0.866, 23.942], [9.96, 0.7, 14.98], [4.922, 2.307, 22.416], [6.678, 8.97, 21.934], [1.486, 1.259, 18.518], [1.42, 7.557, 22.414], [1.42, 6.118, 23.947], [8.422, 7.559, 22.415], [1.512, 6.619, 18.339], [0.928, 5.942, 16.527], [1.835, 0.808, 16.353], [10.44, 2.839, 18.108], [1.484, 7.82, 20.244], [10.171, 10.219, 23.52], [4.903, 1.316, 18.708], [10.329, 0.057, 17.577], [6.624, 5.286, 18.159], [3.173, 6.442, 22.133], [6.673, 10.222, 23.519], [10.173, 8.971, 21.933], [4.87, 7.888, 20.191], [6.618, 4.008, 19.819], [6.839, 7.881, 18.252], [1.42, 2.31, 22.424], [8.423, 2.311, 22.422], [3.17, 10.218, 23.519], [8.426, 3.676, 23.898], [6.539, 0.04, 18.022], [5.059, 10.374, 20.103], [3.17, 4.971, 23.524], [6.675, 1.193, 22.129], [8.794, 5.39, 16.799], [4.923, 6.119, 23.95], [8.424, 8.925, 23.89], [3.189, 9.16, 19.831], [3.17, 8.97, 21.932], [1.153, 5.131, 19.743], [10.426, 6.975, 13.793], [7.438, 0.551, 15.685], [10.111, 7.61, 18.346], [5.45, 1.887, 12.582], [8.484, 1.389, 18.261], [4.878, 6.614, 18.261], [4.908, 5.066, 20.031], [3.595, 2.153, 14.027], [6.18, 4.811, 14.464], [5.435, 9.131, 16.005], [3.371, 8.427, 15.389], [6.952, 4.089, 16.361], [2.077, 3.653, 13.178], [6.244, 7.593, 12.947], [4.6, 6.498, 15.946], [8.788, 4.016, 12.468], [10.091, 4.61, 14.201], [1.217, 10.331, 19.894], [2.994, 8.017, 18.086], [4.594, 3.928, 16.161]]}, "structure_after_r2SCAN": {"cell_angstrom": [10.5, 10.5, 29.0], "elements": "O Si Si Si O O O Si O O O O O O O Si O O Si Si O O Si O O Si O O Si O Si O Si O Si O O O Si O O O O O Si Si O O O Si O O O O Si O O Si O O O O O Si O Si O Si Si Si O O O O O Hf O Hf O O Hf Hf Hf Hf Hf O O O Hf O O O O Hf O Hf O O O O O O O O O O O O O Hf O Hf Hf O Hf Hf O O O O Hf Hf O O O Hf O O Hf O Hf Hf Hf O O O Hf O O O O Hf O O Tb O O Pr Tb Tb O O O O Pr Tb Tb O O Tb O O O O", "tags": "11101010011010101100010010001110100001111110111101101010100001010011101011112111111121212122222122121222122212212221111121112221112222112212212111111111111111111111", "positions_angstrom": [[3.682, 4.779, 13.712], [6.95, 8.999, 10.35], [4.967, 4.404, 14.564], [6.634, 8.382, 7.308], [8.844, 2.028, 15.675], [3.826, 2.789, 8.623], [7.534, 7.526, 10.68], [9.465, 2.589, 8.076], [0.504, 2.255, 7.612], [8.469, 6.974, 19.905], [1.781, 6.999, 9.968], [0.215, 10.23, 7.569], [3.745, 8.392, 13.044], [9.564, 5.928, 5.888], [8.071, 9.978, 10.972], [0.152, 10.073, 5.934], [0.174, 2.9, 11.751], [6.618, 2.883, 10.772], [8.408, 1.641, 5.639], [4.251, 2.934, 7.083], [5.741, 6.997, 7.31], [5.58, 9.369, 11.212], [5.97, 5.375, 7.231], [7.142, 5.053, 6.167], [6.932, 5.219, 11.271], [5.689, 0.572, 5.901], [8.088, 7.968, 6.765], [10.138, 7.206, 8.199], [0.037, 1.669, 10.731], [1.473, 5.65, 12.448], [6.133, 4.307, 10.187], [8.391, 1.663, 7.274], [3.455, 3.505, 10.038], [6.766, 9.087, 8.75], [2.854, 0.858, 5.947], [1.548, 0.157, 5.274], [4.211, 0.313, 5.231], [1.258, 1.1, 9.782], [0.184, 7.332, 9.671], [7.964, 1.525, 13.298], [4.56, 4.651, 10.338], [9.678, 8.384, 12.637], [2.029, 4.32, 10.18], [4.683, 4.481, 6.784], [0.6, 9.727, 15.555], [5.263, 8.723, 12.785], [8.435, 5.997, 12.977], [9.379, 2.199, 9.662], [3.076, 2.492, 6.022], [8.63, 0.809, 14.579], [10.244, 5.955, 10.521], [6.43, 4.784, 8.666], [10.267, 8.784, 10.164], [9.149, 4.119, 7.679], [7.315, 6.617, 12.01], [2.651, 0.53, 7.557], [5.835, 9.953, 13.706], [9.586, 7.378, 6.665], [9.504, 0.503, 5.24], [8.792, 3.213, 5.24], [6.974, 1.133, 5.05], [3.507, 2.454, 11.231], [6.045, 9.573, 6.395], [6.024, 9.758, 15.677], [5.433, 1.809, 6.938], [8.686, 4.574, 6.185], [10.255, 0.399, 11.69], [9.568, 9.456, 11.473], [1.368, 5.655, 10.841], [1.196, 0.878, 8.191], [4.98, 0.499, 16.026], [10.424, 8.464, 5.768], [8.495, 1.688, 19.766], [3.216, 1.849, 17.748], [8.566, 9.411, 19.209], [8.401, 5.755, 18.159], [10.233, 0.348, 21.689], [3.189, 3.24, 19.302], [3.265, -0.621, 18.032], [8.606, 4.238, 19.5], [3.342, 1.695, 15.506], [10.191, 2.954, 19.454], [10.207, 8.232, 19.396], [6.752, 8.386, 19.322], [6.733, 4.128, 23.077], [4.968, 1.746, 19.811], [4.984, 8.079, 23.442], [6.662, 1.895, 17.766], [4.984, 6.712, 21.972], [1.509, 1.725, 19.817], [3.229, 2.877, 21.492], [6.733, 5.595, 21.683], [10.236, 2.877, 21.495], [10.232, 4.126, 23.08], [3.231, 0.348, 21.686], [10.531, 3.598, 15.742], [4.98, 2.83, 23.442], [1.486, 8.076, 23.443], [1.001, 8.259, 15.027], [10.232, 5.596, 21.687], [1.699, 2.765, 14.998], [1.485, 2.829, 23.454], [1.482, 0.019, 23.504], [8.483, 0.022, 23.503], [3.142, 4.574, 17.8], [8.479, 5.274, 23.501], [6.74, 2.875, 21.494], [4.984, 0.02, 23.496], [10.078, 0.052, 14.559], [4.984, 1.461, 21.971], [6.74, 8.124, 21.488], [1.538, 0.481, 18.086], [1.482, 6.711, 21.969], [1.482, 5.273, 23.501], [8.484, 6.713, 21.969], [1.593, 5.859, 17.918], [1.037, 5.337, 16.042], [1.894, 0.187, 15.902], [10.514, 2.016, 17.667], [1.568, 6.996, 19.795], [10.233, 9.373, 23.075], [4.961, 0.486, 18.202], [10.443, -0.729, 17.105], [6.742, 4.476, 17.857], [3.235, 5.597, 21.687], [6.735, 9.376, 23.073], [10.235, 8.125, 21.488], [4.933, 7.075, 19.764], [6.675, 3.136, 19.412], [6.929, 7.066, 17.841], [1.482, 1.464, 21.978], [8.485, 1.465, 21.976], [3.232, 9.372, 23.073], [8.488, 2.831, 23.453], [6.473, -0.791, 17.485], [5.098, 9.559, 19.655], [3.232, 4.125, 23.078], [6.737, 0.347, 21.684], [8.938, 4.577, 16.593], [4.985, 5.273, 23.504], [8.486, 8.079, 23.445], [3.256, 8.364, 19.373], [3.232, 8.124, 21.486], [1.161, 4.298, 19.219], [10.401, 6.617, 13.763], [7.668, -0.207, 15.483], [10.175, 6.816, 17.944], [5.52, 1.386, 12.259], [8.482, 0.5, 17.706], [4.983, 5.791, 17.89], [4.946, 4.216, 19.6], [3.696, 1.647, 13.62], [6.352, 3.81, 13.827], [5.278, 8.35, 15.594], [3.461, 7.142, 14.898], [7.065, 3.347, 16.046], [2.166, 3.31, 12.89], [6.14, 7.334, 12.851], [5.31, 5.637, 15.589], [8.392, 3.685, 12.483], [9.948, 4.199, 13.999], [1.272, 9.516, 19.45], [3.089, 7.221, 17.615], [4.743, 3.184, 15.67]]}, "notes_on_the_results": {"known_limit": "Where our DFT code holds a lanthanide's 4f shell in the core, it uses pslibrary's PAW files with an added f projector. That projector was set by agreement with VASP, so a repeat in VASP isn't wholly independent. "}, "run_times": ["melt and quench of 2 cells with the learned potential PET-MAD, 64 runs (164 atoms): 2,642 to 5,636 s each on 4 vCPUs (AMD EPYC, Intel Xeon).", "r²SCAN relaxation in our DFT code, 128 runs (164 atoms): 145 to 1,518 s each on 16 vCPUs (AMD EPYC, Intel Xeon).", "HSE06 single point in our DFT code, 4 runs (164 atoms): 459 to 726 s each on 16 vCPUs (AMD EPYC)."]}